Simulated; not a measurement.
{"material": "amorphous Si₇₉Al₁₃P₈ oxide", "family": "silicate glasses and oxynitrides", "design": {"base": "Si", "second": "Al", "second_percent": 13, "third": "P", "third_percent": 8, "fourth": null, "fourth_percent": 0, "nitrogen": 0}, "nominal_atomic_percent": {"Al": 4.37, "O": 66.39, "P": 2.69, "Si": 26.55}, "method": "The learned potential PET-MAD-S 1.6 cooled 6 melts of about 100 atoms (starting temperature 4200 to 4500 K) at 93 to 98 K/ps, with its pressure corrected to DFT's, to 45% of their starting temperature, and then to 300 K in a few ps. r²SCAN+rVV10 then relaxed each glass's atoms and volume at 0 K. Springs kept the hot anions from pairing. So fast a quench leaves more disorder than a real glass has, and the composition may really crystallise or unmix. VASP then calculated the cells in r²SCAN+rVV10 at one k-point, without spin. A cell counts as relaxed if no force is over 0.15 eV/Å. A learned potential proposes how the ions follow a strain or a field, and directions in which it slides are pinned. That can leave one cell's modulus a fifth too high. The moduli are Voigt's averages, an upper bound. Neighbours are counted within 1.32 times the cation's usual distance to its three nearest anions, and their means are over the cations. The mean bond length averages each kind of bond's median. The formation energy is from the elements' crystals and molecules, whose runs had their own cutoff and k-meshes, with no correction. The electrons' responses are plain r²SCAN's. The spectrum is of independent electrons on a finer mesh, with the empty bands raised by HSE06's shift. Tauc's line is fitted where α is 30,000 to 200,000 per cm, and no gap is given where it ends well below the cells' lowest transitions. The index is at 633 nm, from ε∞ in a finite field, with that spectrum's dispersion.", "check_against_measurements": {"summary": "Against measurements on dense films and bulk glasses of oxides and oxynitrides, this method's mean error, and its root-mean-square error in a change, were: density 1% low and 5% (45 cases); Young's modulus 18% low and 21% (29 cases); index 1% high and 3% (34 cases); dielectric constant κ 3% low and 37% (76 cases); Tauc gap 13% low and 23% (31 cases, and 1 with no value). Over amorphous materials of all sorts, they were 1% high and 2% for 50 bond lengths, and 1% high and 13% for 53 coordination numbers. No formation energy or thermal conductivity was compared.", "properties": {"density": {"bar": "met", "least_change_taken_as_resolved": "12%"}, "Young's modulus": {"bar": "missed, with an error in a change of 21% (23% among films), against a bar of 11% and 64% for predicting no change", "least_change_taken_as_resolved": "26%"}, "refractive index": {"bar": "missed, with an error in a change of 4.1% among films, against a bar of 3.5% and 19% for predicting no change", "least_change_taken_as_resolved": "7%"}, "dielectric constant κ": {"bar": "missed, with an error in a change of 37% (45% among films), against a bar of 15% and 90% for predicting no change", "least_change_taken_as_resolved": "57%"}, "Tauc gap": {"bar": "missed, with an error in a change of 23%, against a bar of 9% and 39% for predicting no change", "least_change_taken_as_resolved": "26%"}, "mean bond length": {"bar": "missed, with an error in a change of 2.7% among films, against a bar of 2% and 22% for predicting no change", "least_change_taken_as_resolved": "4%"}, "mean coordination number": {"bar": "missed, with an error in a change of 13% (15% among films), against a bar of 10% and 69% for predicting no change", "least_change_taken_as_resolved": "17%"}}}, "density_g_per_cm3": {"mean": 2.331, "standard_error": 0.035, "cells": 6}, "youngs_modulus_gpa": {"mean": 71.625, "standard_error": 3.217, "cells": 6}, "refractive_index": {"mean": 1.492, "standard_error": 0.011, "cells": 4}, "static_dielectric_constant": {"mean": 4.19, "standard_error": 0.105, "cells": 4}, "tauc_gap_ev": {"mean": 7.365, "standard_error": 0.069, "cells": 4}, "mean_coordination": {"mean": 4.005, "standard_error": 0.005, "cells": 6}, "mean_bond_length_angstrom": {"mean": 1.629, "standard_error": 0.002, "cells": 6}, "formation_energy_ev_per_atom": {"mean": -2.926, "standard_error": 0.005, "cells": 6}, "reuss_lower_bound_on_youngs_modulus_gpa": 64.082, "neighbours": {"Al": {"O": {"number": 4.038, "median_distance_angstrom": 1.75}}, "O": {"Al": {"number": 0.263, "median_distance_angstrom": 1.75}, "P": {"number": 0.16, "median_distance_angstrom": 1.534}, "Si": {"number": 1.604, "median_distance_angstrom": 1.619}}, "P": {"O": {"number": 4.0, "median_distance_angstrom": 1.534}}, "Si": {"O": {"number": 4.0, "median_distance_angstrom": 1.619}}}, "spectrum": {"note": "Near and below the gap it includes the defect states that so fast a quench leaves.", "photon_energy_ev": [6.4, 6.9, 7.4, 7.9, 8.4, 8.9, 9.4, 9.9, 10.4], "epsilon_2": [0.001, 0.006, 0.029, 0.077, 0.163, 0.298, 0.498, 0.768, 1.089]}, "notes_on_the_results": {"remarks": ["HSE06's highest filled and lowest empty levels at Γ, which may be a defect's, lie 6.56, 6.04, 6.54, 6.55 eV apart in the cells. It puts the six levels on each side of the gap 1.15 eV further apart, on average, than r²SCAN does.", "Tauc's line is fitted to the cells' mean r²SCAN spectrum of independent electrons, raised by that much, where α is 30,000 to 200,000 cm⁻¹. α first reaches 10,000 cm⁻¹ at 7.60 eV and 100,000 cm⁻¹ at 9.10 eV.", "The cells' own indices are 1.479, 1.525, 1.484, 1.481, and those cells' mean density is 2.353 g/cm³."]}, "run_times": ["melt and quench on the learned potential PET-MAD-S 1.6 (with VASP's single points, to correct its pressure), 6 runs (98 to 104 atoms): 7,483 to 10,405 s each on 4 vCPUs (AMD EPYC).", "r²SCAN+rVV10 relaxation in VASP, 6 runs (98 to 104 atoms): 229 to 712 s each on 16 vCPUs (AMD EPYC, Intel Xeon).", "r²SCAN response to a field in VASP, 4 runs (98 to 104 atoms): 1,008 to 1,973 s each on 16 vCPUs (AMD EPYC).", "r²SCAN response to a field in VASP (again, by damped steps, as the Born charges had missed their sum rule), 3 runs (98 to 104 atoms): 1,876 to 5,935 s each on 16 vCPUs (AMD EPYC).", "r²SCAN+rVV10 force constants in VASP, 4 runs (98 to 104 atoms): 427 to 773 s each on 16 vCPUs (AMD EPYC, Intel Xeon).", "r²SCAN+rVV10 elastic constants in VASP, 6 runs (98 to 104 atoms): 957 to 1,142 s each on 16 vCPUs (AMD EPYC, Intel Xeon).", "HSE06 levels in VASP, 4 runs (98 to 104 atoms): 97 to 270 s each on 16 vCPUs (AMD EPYC, Intel Xeon).", "r²SCAN optical spectrum in VASP, 4 runs (98 to 104 atoms): 408 to 690 s each on 16 vCPUs (AMD EPYC, Intel Xeon)."]}